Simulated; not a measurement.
{"formula": "Ba2CuZn2P3", "space_group": "P6_3/mmc", "property": "orbital make-up of the electronic states", "method": {"name": "r²SCAN, with Löwdin's projections of the states", "program": "our DFT code", "known_error": "In our tests on 61 crystals, our DFT code and VASP agreed within 0.05 eV on a centre and 1 point on a share nine times in ten, but another choice of orbitals often changes a share by 10 to 60% of itself, and typically moves a centre by 0.1 eV, or by 0.3 for an early metal's d and 0.7 for a metal's p."}, "notes": ["Our DFT code projects the states on free atoms' orbitals, made orthogonal by Löwdin's method, and our own script averages over energy, so counts and shares are approximate.", "A shell's centre is the mean energy of the middle 80% of its filled states, over all its element's atoms, and its marks are the means around their 10% and 90% points. Its count includes its share of the bonds, so a formally empty shell has one too.", "In our tests against measurement (in arXiv:1505.05245 and arXiv:2007.11150), r²SCAN put the d states of Zn and Cd 1.6 to 3.2 eV too high.", "Energies are from the valence-band top, and states are counted down to −12 eV, or −17 for Ba 5p, Zn 3d and P 3p. A shell may have gaps between its marks, so its centre is a mean and needn't be a level. Weight in a distant band can pull a mark far out, and the centre too.", "The shares of the highest filled and the lowest empty state are means over any states that are degenerate with them. Those within 0.3 eV can differ, since a flatter band nearby can outweigh that state.", "The rest of the states lies in shells that aren't named, such as most elements' outer s, or in no orbital, as between the atoms. Most metals' empty p shells aren't projected on, so their neighbours' counts and shares take in part of that weight.", "The empty d shell of Ba is projected on for the shares, and not for the counts.", "The d shell of Ba is wide enough to take in part of the neighbours' states, so its weight in the filled states can be too high.", "These states are calculated without spin–orbit coupling, which would split Ba 5p."], "caution": "The crystal's structure or ground state is in some doubt; see the notes after the results.", "structure": {"cell": {"a": 4.163, "c": 24.064}, "sites": [["Ba", "4e", 0, 0, 0.1541], ["Cu", "2c", "1/3", "2/3", 0.25], ["Zn", "4f", "1/3", "2/3", 0.5383], ["P", "2d", "1/3", "2/3", 0.75], ["P", "4f", "1/3", "2/3", 0.0654]], "relaxed_in": "r²SCAN", "starting_structure": "a calculated one, made by putting other elements into a structure from the Materials Project or the Crystallography Open Database and relaxing it with the learned potential PET-OMat"}, "values": {"filled_shells": {"Ba 5p": {"electrons_per_atom": 6.0, "centre_eV": -13.89, "lower_mark_eV": -14.3, "upper_mark_eV": -12.8}, "Cu 3d": {"electrons_per_atom": 9.8, "centre_eV": -3.14, "lower_mark_eV": -3.9, "upper_mark_eV": -2.0}, "Zn 3d": {"electrons_per_atom": 10.0, "centre_eV": -7.66, "lower_mark_eV": -7.9, "upper_mark_eV": -7.3}, "P 3p": {"electrons_per_atom": 4.8, "centre_eV": -2.96, "lower_mark_eV": -5.7, "upper_mark_eV": -1.3}}, "shares_within_0.3_eV_of_the_valence_band_top_percent": {"P 3p": 54, "Cu 3d": 26, "Ba 5d": 13, "the rest": 6}, "shares_within_0.3_eV_of_the_conduction_band_bottom_percent": {"Ba 5d": 75, "P 3p": 9, "Cu 3d": 1, "Zn 3d": 1, "the rest": 14}, "shares_of_the_highest_filled_state_percent": {"P 3p": 60, "Cu 3d": 24, "Ba 5d": 10, "the rest": 6}, "shares_of_the_lowest_empty_state_percent": {"Ba 5d": 78, "P 3p": 7, "the rest": 14}}, "ground_state": {"method": "r²SCAN", "program": "our DFT code", "energy_above_hull_meV_per_atom": 27, "magnetic_order": "none"}, "notes_on_the_results": {"notes": ["The highest energy at which Ba 5p holds most of the states is −13.47 eV, and the next band begins 1.40 eV above that.", "The remaining notes are on the crystal's structure and ground state.", "In r²SCAN, a gap as narrow as this crystal's is often half the real one, or less."]}, "run_times": {"this_property": ["Our DFT code, r²SCAN single point with density of states, 2 runs (16 atoms, 192 k-points, 675-point k-mesh for the density of states): 21 s each on 16 vCPUs (AMD EPYC).", "Of these, the runs added for the analysis of the shells (methods run: r²SCAN) used 5.6 vCPU-minutes.", "Of these, the runs added for the analysis of the band edges (methods run: r²SCAN) used 5.6 vCPU-minutes.", "A calculation may also rest on runs that weren't added for it."]}}